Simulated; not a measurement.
{"material": "amorphous Al₂Be₂O₅ on GaN", "family": "amorphous insulators on GaN and silicon carbide", "design": {"channel": "GaN", "host": "Al", "guest": "Be", "share": 0.5, "nitrogen": 0}, "what": "band alignment of amorphous Al₂Be₂O₅ on GaN(0001)", "method": "The line-up is the mean of 10 stacks in r²SCAN, and the insulator's edges are the median of 6 vibrating cells in dielectric-dependent PBE0. All were quenched with the learned potential PET-MAD. The channel's edges are HSE06's, with spin–orbit coupling. The code is our DFT code, but for the channel's lattice and spin–orbit shift and the permittivity, which are VASP's. The interfaces are abrupt, with no interlayer. A stack has a gap if r²SCAN gives it over 0.3 eV at its one k-point. The others are averaged in, and the barriers are unsound if they are the majority. The optical permittivity is from r²SCAN in VASP.", "check_against_measurements": {"summary": "Barriers for holes were compared with 18 photoemission values from three groups, mostly of simple oxides on GaN. A change of insulator within one group's values was 0.63 eV off, against 1.03 eV for predicting no change, but among the metal oxides alone it was hardly better than predicting no change. Barriers for electrons failed the same check (1.6 eV off, no better than no change), and oxynitrides, the interface's own dipole and the other properties are unchecked.", "properties": {"barrier for holes": {"bar": "missed, with an error in a change of 0.63 eV, where 0.5 was allowed and predicting no change gives 1.03", "least_change_taken_as_resolved": "0.65 eV"}}, "failed": {"barrier for electrons": "an error in a change of 1.63 eV, against a bar of 0.50 and 1.60 for predicting no change"}}, "known_limit": "Against 12 measured cases on GaN and SiC, ten of this method's conduction edges were within about 0.8 eV, as often high as low. MgO's was about 3 eV too low, and that of an oxide of Al and Ti 1.5 eV too high. So a change in the barrier for electrons between insulators was no better than predicting none.", "caveats": ["By our own rule, a cell is partly crystallised if its cations' strongest Bragg peak is over half a perfect crystal's. Glassy ones have 0.15 to 0.4 of it, and some lie between.", "The hybrid's gaps of these glasses can miss those of real films by about 2 eV either way. Silica's is 9.9 eV against a measured 8.9 (Afanas'ev and Stesmans, 2000), and MgO's barriers on GaN are 2.3 eV for holes and 0.1 for electrons, against a measured 1.2 and 2.8 (Supardan and colleagues, 2019)."], "against_photoemission": "This very pair wasn't compared. In the check's Al₂O₃ on GaN, the insulator's conduction edge over the channel's valence edge is 0.13 eV above the median of 3 series of measurements (whose values span 0.8 eV), and the barrier for holes is within 0.1 eV of the median of 2 series of measurements (whose values span 0.8 eV). In the check's Al₀.₆₄Ti₀.₃₆O₁.₆₈ on GaN, the insulator's conduction edge over the channel's valence edge is 1.55 eV above one group's measured value, and the barrier for holes is 0.66 eV above one group's measured value. This design may miss by another amount.", "percent_of_stacks_with_a_gap": 100.0, "channel_gap_ev": 3.154, "values": {"electron_barrier_ev": 2.783, "hole_barrier_ev": 1.729, "insulator_gap_ev": 7.666, "density_g_cm3": 2.587, "optical_permittivity": 2.564}, "standard_errors_of_sampling": {"electron_barrier_ev": 0.139, "hole_barrier_ev": 0.159, "insulator_gap_ev": 0.061, "density_g_cm3": 0.013, "optical_permittivity": 0.006}, "partly_crystallised_but_counted_with_the_rest": {"stacks": "0 of 10", "cells_of_the_glass": "0 of 6"}, "definitions": "The barrier for holes is the channel's valence edge less the insulator's, and that for electrons is the insulator's conduction edge less the channel's. By our own rule, the glass's valence edge passes over one filled level for every 20 anions, which in oxides usually puts it 0.2 to 0.7 eV under the highest, and with nitrogen can put it further. Its conduction edge passes over up to as many empty levels that are spread over fewer than ten atoms.", "run_times": ["r²SCAN and HSE06 on the channel's crystal in our DFT code (4 atoms): 11 s on 16 vCPUs (Intel Xeon).", "melt, quench and vibrations of the glass with PET-MAD, 6 runs (135 atoms): 2,128 to 3,064 s each on 4 vCPUs (AMD EPYC).", "r²SCAN relaxation of the glass in our DFT code, 6 runs (135 atoms): 170 to 282 s each on 16 vCPUs (AMD EPYC, Intel Xeon).", "levels of the glass in our DFT code, once with HSE06 and twice with dielectric-dependent PBE0, 6 runs (135 atoms): 142 to 281 s each on 16 vCPUs (AMD EPYC, Intel Xeon).", "melt and quench of the insulator on the channel with PET-MAD, 10 runs (321 atoms): 1,097 to 2,917 s each on 16 vCPUs (AMD EPYC, Intel Xeon).", "r²SCAN relaxation of the stack in our DFT code, 10 runs (411 atoms): 335 to 774 s each on 16 vCPUs (AMD EPYC, Intel Xeon)."]}